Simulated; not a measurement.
{"title": "Selective deposition: Hf(NMe₂)₄ [tetrakis(dimethylamido)hafnium] on a layer of the inhibitor nPrCOOH [butanoic acid] on amorphous SiO₂ with 4.1 OH per nm²", "layer": {"each_molecule_binds_by": "nPrCOOH + OH* → C₄H₇O₂* + H₂O", "molecules_in_the_full_cell": 5, "molecules_per_nm2": 3.4, "note": "The layer is taken as given here, whether or not it would form and last at a process's temperature."}, "notation": "A star marks what is bound to the surface, and an inhibitor's group is written as its formula in square brackets.", "series": [{"series": "Selective deposition: Hf(NMe₂)₄ [tetrakis(dimethylamido)hafnium] on a layer of nPrCOOH [butanoic acid] on each surface", "what_changes": "the surface"}, {"series": "Selective deposition: each precursor on a layer of nPrCOOH [butanoic acid] on amorphous SiO₂ with 4.1 OH per nm²", "what_changes": "the precursor"}, {"series": "Selective deposition: Hf(NMe₂)₄ [tetrakis(dimethylamido)hafnium] on a layer of each inhibitor on amorphous SiO₂ with 4.1 OH per nm²", "what_changes": "the inhibitor"}], "method": {"slab": "The slab was cut from a glass that the learned potential PET-MAD-S 1.6 quenched from the melt, and that r²SCAN+rVV10 relaxed to zero stress. Its lower part is held, and the cut bonds there are capped with H or OH. That potential chose which silanols to condense, and annealed the top, and r²SCAN+rVV10 then chose among several forms. Learned potentials proposed the layer's packing. For this record DFT relaxed all but the 34 held atoms of the slab's 156 (Si₂₉C₂₀H₄₂O₆₅), in a periodic cell of 12.05 by 12.04 Å at 91° (1.45 nm²) that is 30 Å high. Those atoms and that height are the full layer's.", "dft": "Plane-wave PAW DFT, with a cutoff of 540 eV (around which the plane waves fade out), the Γ point alone, Gaussian smearing of 0.01 eV and a dipole correction. Each gas is one molecule in a box, at the same cutoff. Structures were converged on r²SCAN+rVV10's own forces, to 0.05 eV/Å, or at worst 0.1, unless a doubt says otherwise, by our optimiser, in which a learned potential only chooses the next point. Each energy is then a single point with a search for lower electronic states, magnetic ones included. The values in HSE06-D3(BJ), optB88-vdW, rev-vdW-DF2 and ωB97M-V are such single points on r²SCAN+rVV10's structures, and not those methods' own minima or saddles.", "search": "The structures were proposed by the potential PET-MAD (PET-MAD-S 1.6, learned from r²SCAN without spin), with D3(BJ) added. For binding, the whole precursor was dropped on the layer from up to 30 starts, and the lowest were briefly annealed with the layer. A reaction's own start counts as bound too, unless the potential's way in to it has a hump that would hinder it. A lower start behind such a hump is noted, or listed as a reaction if it binds by over 1.8 eV. Each search's energies count from the lowest, in DFT, of a few forms of the layer alone, among them any lower one that it had itself made. These reactions were searched, unless a note says otherwise: up to three sorts with the face itself, at the roomiest places that the layer leaves, and the likeliest of a few sorts of attack on the inhibitor. For each, the precursor was lowered into the layer from up to 30 starts, held with its bonds half made, and annealed. The lowest structures were climbed to saddles, or scanned along those bonds. Where the top was low, the precursor was also drawn back out by stages, to look for a higher point on its way in. DFT then converged the best path's top and its products, but didn't follow the path between them. A saddle has a negative curvature in DFT along the reacting bonds, and may have soft unstable motions besides. Where none was reached, the top is a structure that springs held, without the springs' energy, which can lie above or below the true saddle. Where the way in has a top too, the values are for the one whose free energy at 500 K is estimated to be higher, and each rate takes whichever is higher by its own method and temperature. A second learned potential also annealed some of the best structures, and its structure is used where DFT found that clearly lower. A lower pose or path, or another reaction altogether, may exist.", "warnings": "The optimiser's points go through the program's interface for dynamics, which can warn of a trajectory's energy whenever the search jumps to an unrelated structure. A real change of electronic state at a given structure shows against its single point, and is then listed as a doubt.", "states": "All of these are r²SCAN+rVV10's, unless a key names another method. An atom's number is its place in the cell, and a bonded neighbour is any atom within about 1.3 times the sum of the covalent radii, which at a saddle can be a mere contact. Energies count from the surface before the step, with any arriving gas far away. A slab's gap and edges are those of the whole thin slab at its k-points, surface states and underside included, so they aren't the material's own. The dipole is the whole cell's, and is positive where its positive end is on top. The room above a site is the mean distance to the inhibitors' nearest heavy atom from points 1.5, 3 and 4.5 Å above it, each counted up to 6 Å. Positions are those of the precursor and the atoms that hold it, with the vacuum along +z.", "rates": "Rates are by transition-state theory, from each named method's energies on r²SCAN+rVV10's structures, with a value for each temperature. The spread is the range of the methods' logarithms. rev-vdW-DF2 and optB88-vdW are close kin, so their agreement shows little. Gases are ideal, with their translation, rigid rotation, symmetry number and spin. Calculated vibrations are r²SCAN+rVV10's harmonic ones, of the whole molecule and of the surface's light atoms that it engages. A small imaginary one counts as real, and any under 50 cm⁻¹ is raised to that. Estimated vibrations come from a rule of ours, which turns a gas's rigid motions into soft vibrations and is fitted to calculated ones, so their prefactors are only typical ones. On 919 calculated states, most of them outside that fit, it misses the free energy's thermal part by 12% on average (about 13-fold in a rate at 280 °C), and by far more with bulky ligands, so it's shifted to match a like calculated state where there is one. For a bulky precursor that is bonded or reacting on an insulator's layer, that shift instead comes from fits of ours to how tightly its structure is held, made on about 4,000 calculated states. With each face left out in turn, they miss those states' thermal part by 5% on average (about threefold in a rate at 250 °C). They're less sure in the most crowded states, and at a top that is no saddle. Every site is taken to cover 0.2 nm², to match the calculated one, to ignore its neighbours and to trap each molecule that strikes it while it's empty. Desorption follows from that by detailed balance. “At once” marks a constant over kT/h, about 10¹³ s⁻¹, where this theory fails and no spread is given. A reaction's rate is how fast an unreacted site is converted for good, if that were its only reaction. A product can fall back until its by-product leaves, or until a further step uses it up, which is assumed to take a second. Only the time that a site spends unreacted is counted, so a rate can exceed that step's. A reaction with no barrier, whose product lies below the bound molecule, is taken straight from the gas, with no wait as that molecule, so its rate is an upper limit. The rate includes the wait for a molecule, so it can't exceed the collisions, and methods that all reach that limit may still differ on the barrier. Tunnelling, other conformers and a weakly bound molecule's free gliding are left out, so the spread isn't the whole error. These are single steps on an ideal face, and not rates of growth."}, "known_errors": ["This method's transition states missed our check against measurements: r²SCAN+rVV10 put 18 of 19, mostly of small molecules on silicon and metals, lower against the gas than experiments do, and was off by 0.38 eV on average (76% of their mean size, or 3.7 decades in a rate at 250 °C), and rev-vdW-DF2 by 0.30 eV (59%). A second check judged r²SCAN+rVV10's mean errors by pass marks that we fixed beforehand. Its measurements are mostly of small molecules, and its desorptions mostly of weakly bound ones, near 200 K. The 55 free-energy barriers to desorption from metals were 22% off, mostly too high, which passes, but is no better than guessing one value for all (rev-vdW-DF2 was 30% off, mostly too low, and misses). Without Au and Ag r²SCAN+rVV10's error is 32%, which would miss. The 31 on bare oxides and graphite were 18% off, which passes (rev-vdW-DF2 was 29% off, and misses). The 20 prefactors of desorption were 1.5 decades off, mostly too high, which only just passes, but is no better than guessing one value for all. The 16 free-energy barriers to a first reaction on metals were 26% off, mostly too low, which misses (rev-vdW-DF2 was 26% off, mostly too low, and misses). The 14 free-energy barriers to a layer's decomposition on metals were 51% off, mostly too high, which misses, and is no better than guessing one value for all (rev-vdW-DF2 was 50% off, and misses). The worst was four times too high, in a perfect layer that left its fragments no free site, and 3 more layers gave no value. The 10 chances that a precursor reacts at a collision were 4.2 decades off, too high in 8, which misses, and is no better than guessing one value for all (rev-vdW-DF2 was 4.0 decades off, too high in 8, and misses). About half of those references are our estimates from the dose that saturates a face, whereas the calculation is for its best site. The 12 chances that H₂ or CH₄ reacts at a collision with a metal were 1.6 decades off, too high in 12, which passes (rev-vdW-DF2 was 1.0 decades off, too high in 10, and passes). The 43 full layers' densities were 27% off, which misses. On metals the outcome was right for 42 of 43 molecules that react on heating, and 18 of 27 that leave whole, which misses. Another 5 of its slowest cases hadn't ended. No rate was checked for a precursor of Mo, Ru or Hf, on a native oxide, or for any precursor on a layer.", "The layer is one packing in a small periodic cell, on an ideal slab, and a missing molecule repeats in every cell. A real layer has a range of gaps, and boundaries and dirt, and can spread aside to make room. A co-reactant can also change it, as by hydrolysing a silane's remaining ligands. So these numbers don't say whether a real film grows. No barrier in a layer has been checked against a measurement.", "Forty cases on layers were searched again, from another seed and with twice the effort. In r²SCAN+rVV10, 76 bound states moved by 0.06 eV on average (5% of the binding), and three were lower by 0.2 to 0.9 eV. 126 reactions' tops moved by 0.15 eV (13% of their mean distance from the gas's level): 12 were lower by 0.2 to 1.3 eV, and 14 higher by 0.2 to 1.0. So the fastest rate at 250 °C moved over a hundredfold on 17 of 75 faces. Both searches share their potentials and their rules for sites, and can miss the same path.", "Outside the rates, energies are electronic ones, extrapolated to no smearing, with no zero-point, thermal or entropy terms and no spin–orbit coupling. They hold for this slab and coverage, and the slab's size wasn't varied for this case.", "These are calculated steps on ideal slabs, and no forecast of whether or where a film grows, even where the methods agree. A rule that we built on such steps called 22 of 50 published cases of selective deposition rightly (44%), where always saying “no selectivity” gets 25.", "The SiO₂ slab isn't in its lowest form. The values here count from the slab as it was prepared, unless they say otherwise."], "doubts": ["This is one patch of 1.5 nm² of one glass, whose sites differ from each other and from other patches'. It has strained small rings, and hollows about 5 Å deep."], "on_the_full_layer": {"the_layer_alone": {"room_above_the_roomiest_site_Å": 3.4, "gap_eV": {"r²SCAN+rVV10": 5.04, "HSE06-D3(BJ)": 6.45}, "band_edges_from_the_vacuum_eV": {"r²SCAN+rVV10": {"highest_filled": -6.74, "lowest_empty": -1.71}, "HSE06-D3(BJ)": {"highest_filled": -7.64, "lowest_empty": -1.19}}, "dipole_e_Å": -0.05}, "binding": {"value": {"quantity": "adsorption energy of the whole precursor, which is negative where it binds", "eV": {"r²SCAN+rVV10": -0.84, "HSE06-D3(BJ)": -0.84, "optB88-vdW": -1.18, "rev-vdW-DF2": -0.75, "ωB97M-V": -0.97}, "agreement": "The slab's 5 methods with dispersion agree on the sign, and span 0.43 eV, or 51% of r²SCAN+rVV10's value."}, "held_by": "no bond or hydrogen bond, going by distances", "shortest_distances_Å": {"its Hf to an inhibitor's H": 3.13}, "height_of_its_Hf_above_the_undisturbed_layer's_highest_heavy_atom_Å": 0.0, "bader_charge_of_the_bound_molecule_e": 0.04}, "reactions": [{"sort": "exchange of its NMe₂ with the face's O–H", "equation": "O–H* + Hf(NMe₂)₄ → O–Hf(NMe₂)₃* + HNMe₂"}, {"sort": "an attack at the O that anchors the inhibitor, with a ligand going to the face's Si", "equation": "[C₄H₇O₂]* + Hf(NMe₂)₄ → NMe₂* + [C₄H₇O₂]Hf(NMe₂)₃"}], "rates": {"celsius": [150, 250, 350], "gas_pressure_Pa": 10, "log10_collisions_with_a_site_per_second": [4.1, 4.1, 4.0], "the_whole_molecule": {"vibrations": "estimated", "entropy_of_adsorption_J_per_mol_K_at_250_C_and_1_bar": -215, "desorption": {"log10_prefactor_per_second_at_250_C": 19.1, "arrhenius_activation_energy_eV_at_250_C": {"r²SCAN+rVV10": 0.73, "rev-vdW-DF2": 0.64, "optB88-vdW": 1.07, "HSE06-D3(BJ)": 0.72, "ωB97M-V": 0.86}, "log10_rate_constant_per_second": {"r²SCAN+rVV10": [10.4, 12.1, "at once"], "rev-vdW-DF2": [11.5, 13.0, "at once"], "optB88-vdW": [6.4, 8.8, 10.5], "HSE06-D3(BJ)": [10.4, 12.1, "at once"], "ωB97M-V": [8.8, 10.8, 12.1], "spread": [5.1, 4.2, null]}}, "log10_share_of_sites_taken_if_it_did_not_react": {"r²SCAN+rVV10": [-6.3, -8.0, -9.2], "rev-vdW-DF2": [-7.4, -8.9, -9.9], "optB88-vdW": [-2.2, -4.7, -6.4], "HSE06-D3(BJ)": [-6.3, -8.0, -9.2], "ωB97M-V": [-4.7, -6.7, -8.1], "spread": [5.2, 4.2, 3.5]}}, "reactions": [{"equation": "O–H* + Hf(NMe₂)₄ → O–Hf(NMe₂)₃* + HNMe₂"}, {"equation": "[C₄H₇O₂]* + Hf(NMe₂)₄ → NMe₂* + [C₄H₇O₂]Hf(NMe₂)₃, where the inhibitor's group is in square brackets", "vibrations": "calculated and estimated", "over_its_transition_state_from_the_bound_molecule": {"log10_prefactor_per_second_at_250_C": 10.1, "log10_rate_constant_per_second": {"r²SCAN+rVV10": [-7.2, -3.9, -1.7], "rev-vdW-DF2": [-9.0, -5.4, -2.9], "optB88-vdW": [-7.7, -4.3, -2.0], "HSE06-D3(BJ)": [-9.3, -5.6, -3.1], "ωB97M-V": [-6.4, -3.2, -1.1], "spread": [2.9, 2.4, 2.0]}}, "log10_rate_per_site_per_second_if_it_were_the_only_reaction": {"r²SCAN+rVV10": [-13.5, -11.9, -10.8], "rev-vdW-DF2": [-16.4, -14.3, -12.8], "optB88-vdW": [-10.0, -9.1, -8.4], "HSE06-D3(BJ)": [-15.6, -13.6, -12.3], "ωB97M-V": [-11.1, -10.0, -9.2], "spread": [6.4, 5.2, 4.4]}}]}}, "on_the_layer_with_one_molecule_missing": {"the_layer_alone": {"room_above_the_roomiest_site_Å": 3.6, "gap_eV": {"r²SCAN+rVV10": 4.82, "HSE06-D3(BJ)": 6.23}, "band_edges_from_the_vacuum_eV": {"r²SCAN+rVV10": {"highest_filled": -6.58, "lowest_empty": -1.76}, "HSE06-D3(BJ)": {"highest_filled": -7.49, "lowest_empty": -1.26}}, "dipole_e_Å": 0.1}, "binding": {"value": {"quantity": "adsorption energy of the whole precursor, which is negative where it binds", "eV": {"r²SCAN+rVV10": -1.03, "HSE06-D3(BJ)": -0.91, "optB88-vdW": -1.28, "rev-vdW-DF2": -0.82, "ωB97M-V": -1.09}, "agreement": "The slab's 5 methods with dispersion agree on the sign, and span 0.46 eV, or 45% of r²SCAN+rVV10's value."}, "held_by": "bonding of its Hf to an inhibitor's O and hydrogen bonding of its N to the face's H", "shortest_distances_Å": {"its N to the face's H": 1.58, "its Hf to an inhibitor's O": 2.43}, "height_of_its_Hf_above_the_undisturbed_layer's_highest_heavy_atom_Å": -1.6, "bader_charge_of_the_bound_molecule_e": 0.12}, "reactions": [{"sort": "exchange of its NMe₂ with the face's O–H", "equation": "O–H* + Hf(NMe₂)₄ → O–Hf(NMe₂)₃* + HNMe₂"}, {"sort": "an attack at the O that anchors the inhibitor, with a ligand going to the face's Si", "equation": "[C₄H₇O₂]* + Hf(NMe₂)₄ → NMe₂* + [C₄H₇O₂]Hf(NMe₂)₃", "outcome": "DFT converged a saddle. On the way in between the inhibitors, the potential found no hump that lay above both its own top of the reaction and a level 1.1 eV under the gas.", "doubts": ["Some of these results are doubtful; see the notes after them."], "values": [{"quantity": "energy of the saddle, from the layer and the gas apart", "eV": {"r²SCAN+rVV10": 0.18, "HSE06-D3(BJ)": 0.37, "optB88-vdW": -0.08, "rev-vdW-DF2": 0.39, "ωB97M-V": 0.0}, "agreement": "The slab's 5 methods with dispersion disagree on the sign, and span 0.47 eV, or 261% of r²SCAN+rVV10's value."}, {"quantity": "barrier, from the bound precursor to the saddle", "eV": {"r²SCAN+rVV10": 1.21, "HSE06-D3(BJ)": 1.28, "optB88-vdW": 1.19, "rev-vdW-DF2": 1.21, "ωB97M-V": 1.09}, "agreement": "The slab's 5 methods with dispersion span 0.19 eV, or 16% of r²SCAN+rVV10's value."}, {"quantity": "reaction energy as far as that intermediate, from the layer and the gas apart", "eV": {"r²SCAN+rVV10": -0.48, "HSE06-D3(BJ)": -0.23, "optB88-vdW": -0.58, "rev-vdW-DF2": -0.11, "ωB97M-V": -0.69}, "agreement": "The slab's 5 methods with dispersion agree on the sign, and span 0.58 eV, or 121% of r²SCAN+rVV10's value."}, {"quantity": "reaction energy with its last product in the gas, from the layer and the gas apart", "eV": {"r²SCAN+rVV10": -0.79, "HSE06-D3(BJ)": -0.71, "optB88-vdW": -0.68, "rev-vdW-DF2": -0.74, "ωB97M-V": -0.79}, "agreement": "The slab's 5 methods with dispersion agree on the sign, and span 0.11 eV, or 14% of r²SCAN+rVV10's value."}], "states": [{"state": "the reaction's top", "energy_eV": 0.18, "lengths_Å": {"Hf146–O111": 3.21, "N148–Si72": 2.95, "Hf146–N148": 2.2, "O111–Si72": 1.96}, "height_of_its_Hf_above_the_undisturbed_layer's_highest_heavy_atom_Å": -3.0, "other_changes_among_the_surface's_own_bonds": "Si72–C110 and Si72–O112 formed", "bonded_neighbours_Å": {"Si72": "O60 1.66, O90 1.67, O70 1.67, O112 1.79, O111 1.96, C110 2.27", "O111": "C110 1.27, Si72 1.96", "Hf146": "N166 2.05, N157 2.06, N175 2.06, N148 2.20, O92 2.29", "N148": "C147 1.46, C149 1.46, Hf146 2.20"}, "bader_charges_e": {"Si72": 3.3, "O111": -1.32, "Hf146": 2.47, "N148": -1.23}, "gap_eV": {"r²SCAN+rVV10": 2.31, "HSE06-D3(BJ)": 3.34}, "dipole_e_Å": -0.52}, {"state": "the products on the surface", "energy_eV": -0.48, "lengths_Å": {"Hf146–O111": 2.3, "N148–Si72": 1.93, "Hf146–N148": 2.49, "O111–Si72": 2.75}, "height_of_its_Hf_above_the_undisturbed_layer's_highest_heavy_atom_Å": -3.4, "other_changes_among_the_surface's_own_bonds": "Si72–O112 formed", "bonded_neighbours_Å": {"Si72": "O70 1.66, O90 1.70, O60 1.75, O112 1.76, N148 1.93", "O111": "C110 1.25, Hf146 2.30", "Hf146": "N157 2.04, N175 2.06, N166 2.07, N148 2.49, O92 2.27, O111 2.30", "N148": "C147 1.48, C149 1.49, Si72 1.93, Hf146 2.49"}, "bader_charges_e": {"Si72": 3.3, "O111": -1.3, "Hf146": 2.5, "N148": -1.41}, "gap_eV": {"r²SCAN+rVV10": 2.79, "HSE06-D3(BJ)": 3.66}, "dipole_e_Å": -0.31}, {"state": "the surface without what leaves", "energy_eV": -0.79, "lengths_Å": {"N148–Si72": 1.71}, "bonded_neighbours_Å": {"Si72": "O60 1.62, O90 1.63, O70 1.65, N148 1.71", "N148": "C147 1.46, C149 1.46, Si72 1.71"}, "bader_charges_e": {"Si72": 3.31, "N148": -1.57}, "gap_eV": {"r²SCAN+rVV10": 4.29, "HSE06-D3(BJ)": 5.49}, "dipole_e_Å": 0.14}], "notes_on_the_results": {"doubts": ["Its saddle wasn't followed down to the reactants and the products.", "The surface without what leaves was built afresh from the undisturbed layer, which gave a lower form than the search's own. No path to that form was searched.", "At its path's end the by-product is still bonded to a five-fold atom, so that is only an intermediate, and a higher saddle may follow."]}}, {"sort": "the reaction of a pose as DFT relaxed it", "equation": "Hf(NMe₂)₄ → its products* (H–N formed)", "outcome": "A pose that the learned potential had reached from the gas, with springs keeping the precursor whole, reacted as DFT relaxed it. No barrier before that pose was searched for.", "values": [{"quantity": "reaction energy with all the products on the surface, from the layer and the gas apart", "eV": {"r²SCAN+rVV10": -2.57, "HSE06-D3(BJ)": -2.47, "optB88-vdW": -2.88, "rev-vdW-DF2": -2.3, "ωB97M-V": -2.85}, "agreement": "The slab's 5 methods with dispersion agree on the sign, and span 0.58 eV, or 23% of r²SCAN+rVV10's value."}], "states": [{"state": "the products on the surface", "energy_eV": -2.57, "height_of_its_Hf_above_the_undisturbed_layer's_highest_heavy_atom_Å": -3.0, "other_changes_among_the_surface's_own_bonds": "O92–H93 parted", "bonded_neighbours_Å": {"Hf146": "N166 2.04, N157 2.08, N175 2.11, N148 2.46, O92 2.09, O112 2.43"}, "bader_charges_e": {"Hf146": 2.55}, "gap_eV": {"r²SCAN+rVV10": 2.34, "HSE06-D3(BJ)": 3.41}, "dipole_e_Å": 0.11}], "positions_Å": {"the products on the surface": "O92 6.97 2.91 16.13; H93 8.41 3.65 17.95; O112 6.63 5.43 17.27; Hf146 5.69 3.25 17.76; C147 8.59 1.74 18.53; N148 7.97 3.07 18.66; C149 8.30 3.66 19.96; H150 9.68 1.82 18.58; H151 8.24 1.10 19.34; H152 8.31 1.29 17.59; H153 9.37 3.55 20.19; H154 7.72 3.17 20.74; H155 8.05 4.72 19.96; C156 2.81 4.06 16.98; N157 4.10 3.64 16.48; C158 3.99 3.50 15.04; H159 2.01 3.34 16.72; H160 2.82 4.19 18.07; H161 2.50 5.02 16.52; H162 3.58 4.41 14.58; H163 3.31 2.68 14.76; H164 4.96 3.32 14.58; C165 5.57 0.79 19.61; N166 5.14 1.38 18.36; C167 4.27 0.46 17.66; H168 6.16 1.51 20.20; H169 6.18 -0.11 19.45; H170 4.71 0.50 20.23; H171 3.90 0.90 16.74; H172 4.79 -0.47 17.40; H173 3.41 0.18 18.30; C174 4.04 3.60 20.36; N175 5.06 4.21 19.52; C176 5.49 5.43 20.16; H177 3.66 2.68 19.91; H178 4.42 3.36 21.36; H179 3.18 4.29 20.51; H180 6.23 5.96 19.55; H181 4.65 6.12 20.32; H182 5.93 5.25 21.15"}}], "rates": {"celsius": [150, 250, 350], "gas_pressure_Pa": 10, "log10_collisions_with_a_site_per_second": [4.1, 4.1, 4.0], "the_whole_molecule": {"vibrations": "estimated", "entropy_of_adsorption_J_per_mol_K_at_250_C_and_1_bar": -267, "desorption": {"log10_prefactor_per_second_at_250_C": 21.8, "arrhenius_activation_energy_eV_at_250_C": {"r²SCAN+rVV10": 0.94, "optB88-vdW": 1.18, "ωB97M-V": 1.0}, "log10_rate_constant_per_second": {"r²SCAN+rVV10": [10.6, 12.7, "at once"], "rev-vdW-DF2": ["at once", "at once", "at once"], "optB88-vdW": [7.7, 10.4, 12.2], "HSE06-D3(BJ)": [12.0, "at once", "at once"], "ωB97M-V": [9.9, 12.2, "at once"]}}, "log10_share_of_sites_taken_if_it_did_not_react": {"r²SCAN+rVV10": [-6.5, -8.7, -10.1], "rev-vdW-DF2": [-9.0, -10.7, -11.9], "optB88-vdW": [-3.5, -6.3, -8.1], "HSE06-D3(BJ)": [-7.9, -9.8, -11.1], "ωB97M-V": [-5.7, -8.1, -9.7], "spread": [5.5, 4.4, 3.8]}}, "reactions": [{"equation": "O–H* + Hf(NMe₂)₄ → O–Hf(NMe₂)₃* + HNMe₂"}, {"equation": "[C₄H₇O₂]* + Hf(NMe₂)₄ → NMe₂* + [C₄H₇O₂]Hf(NMe₂)₃, where the inhibitor's group is in square brackets", "vibrations": "estimated", "over_its_transition_state_from_the_bound_molecule": {"log10_prefactor_per_second_at_250_C": 12.3, "log10_rate_constant_per_second": {"r²SCAN+rVV10": [-2.5, 0.3, 2.2], "rev-vdW-DF2": [-2.5, 0.3, 2.2], "optB88-vdW": [-2.3, 0.5, 2.4], "HSE06-D3(BJ)": [-3.3, -0.4, 1.7], "ωB97M-V": [-1.1, 1.5, 3.2], "spread": [2.2, 1.9, 1.5]}}, "log10_rate_per_site_per_second_if_it_were_the_only_reaction": {"r²SCAN+rVV10": [-9.0, -8.4, -7.9], "rev-vdW-DF2": [-11.5, -10.4, -9.6], "optB88-vdW": [-5.9, -5.8, -5.8], "HSE06-D3(BJ)": [-11.2, -10.2, -9.4], "ωB97M-V": [-6.8, -6.6, -6.4], "spread": [5.6, 4.6, 3.8]}}, {"equation": "Hf(NMe₂)₄ → its products* (H–N formed)", "note": "No barrier was found on the path to its product. By r²SCAN+rVV10 at 350 °C its product mostly falls back, so its rate rests on the assumed further step, and would be higher if that is quicker.", "vibrations": "estimated", "log10_rate_of_first_reaching_its_product_per_site_per_second": {"r²SCAN+rVV10": [4.1, 4.1, 4.0], "rev-vdW-DF2": [4.1, 4.1, 4.0], "optB88-vdW": [4.1, 4.1, 4.0], "HSE06-D3(BJ)": [4.1, 4.1, 4.0], "ωB97M-V": [4.1, 4.1, 4.0], "spread": [0.0, 0.0, 0.0]}, "log10_rate_per_site_per_second_if_it_were_the_only_reaction": {"r²SCAN+rVV10": [4.1, 3.7, 0.1], "rev-vdW-DF2": [4.1, 1.2, -2.1], "optB88-vdW": [4.1, 4.1, 2.6], "HSE06-D3(BJ)": [4.1, 2.8, -0.8], "ωB97M-V": [4.1, 4.1, 2.4], "spread": [0.0, 2.9, 4.7]}}]}}, "run_times": ["annealing of the layer with the learned potential PET-MAD and D3(BJ), 2 runs (145 to 156 atoms): 395 to 523 s each on 16 vCPUs (AMD EPYC, Intel Xeon).", "search for the precursor's poses on the layer with the learned potential PET-MAD and D3(BJ), 2 runs (182 to 193 atoms): 893 to 1,289 s each on 16 vCPUs (AMD EPYC, Intel Xeon).", "search for the precursor's reaction in the layer with the learned potential PET-MAD and D3(BJ), 4 runs (182 to 193 atoms): 4,631 to 6,284 s each on 16 vCPUs (AMD EPYC, Intel Xeon).", "r²SCAN+rVV10 relaxation of a molecule in the DFT code, with the learned potential PET-MAD choosing the steps, 5 runs (37 to 41 atoms): 77 to 680 s each on 16 vCPUs (AMD EPYC, Intel Xeon).", "r²SCAN+rVV10 single point of a molecule in the DFT code, with a search for lower electronic states, 5 runs (37 to 41 atoms): 54 to 192 s each on 16 vCPUs (AMD EPYC, Intel Xeon).", "r²SCAN+rVV10 relaxation, with the learned potential PET-MAD choosing the steps, 23 runs (141 to 193 atoms): 22 to 1,215 s each on 16 vCPUs (AMD EPYC, Intel Xeon).", "anneals by molecular dynamics, and relaxations with a learned potential, and not DFT, 6 runs (182 to 193 atoms): 118 to 266 s each on one shared H100.", "r²SCAN+rVV10 single point, with a search for lower electronic states, 19 runs (141 to 193 atoms): 58 to 365 s each on 16 vCPUs (AMD EPYC, Intel Xeon).", "r²SCAN+rVV10 search for a saddle in the DFT code, with the learned potential PET-MAD choosing the steps, 8 runs (182 to 193 atoms): 107 to 1,958 s each on 16 vCPUs (AMD EPYC, Intel Xeon).", "r²SCAN+rVV10 relaxation of a molecule in the DFT code, with the learned potential PET-MAD choosing the steps (10 atoms): 20 s on 8 vCPUs (AMD EPYC).", "r²SCAN+rVV10 single point of a molecule in the DFT code, with a search for lower electronic states (10 atoms): 21 s on 8 vCPUs (AMD EPYC).", "rev-vdW-DF2 single point, with a search for lower electronic states, 4 runs (141 to 156 atoms): 47 to 126 s each on 16 vCPUs (AMD EPYC, Intel Xeon).", "optB88-vdW single point, with a search for lower electronic states, 4 runs (141 to 156 atoms): 54 to 507 s each on 16 vCPUs (AMD EPYC, Intel Xeon).", "HSE06-D3(BJ) single point, with a search for lower electronic states, 4 runs (141 to 156 atoms): 194 to 523 s each on 16 vCPUs (AMD EPYC, Intel Xeon).", "ωB97M-V single point, with a search for lower electronic states, 4 runs (141 to 156 atoms): 487 to 760 s each on 16 vCPUs (AMD EPYC).", "rev-vdW-DF2 single point of a molecule in the DFT code, with a search for lower electronic states, 3 runs (37 to 41 atoms): 31 to 129 s each on 16 vCPUs (AMD EPYC, Intel Xeon).", "optB88-vdW single point of a molecule in the DFT code, with a search for lower electronic states, 3 runs (37 to 41 atoms): 23 to 76 s each on 16 vCPUs (AMD EPYC, Intel Xeon).", "HSE06-D3(BJ) single point of a molecule in the DFT code, with a search for lower electronic states (37 atoms): 22 s on one H200.", "ωB97M-V single point of a molecule in the DFT code, with a search for lower electronic states (37 atoms): 55 s on one H200.", "rev-vdW-DF2 single point of a molecule in the DFT code, with a search for lower electronic states (10 atoms): 14 s on 8 vCPUs (AMD EPYC).", "optB88-vdW single point of a molecule in the DFT code, with a search for lower electronic states (10 atoms): 15 s on 8 vCPUs (AMD EPYC).", "HSE06-D3(BJ) single point of a molecule in the DFT code, with a search for lower electronic states (10 atoms): 18 s on 8 vCPUs (AMD EPYC).", "ωB97M-V single point of a molecule in the DFT code, with a search for lower electronic states (10 atoms): 42 s on 8 vCPUs (AMD EPYC).", "HSE06-D3(BJ) single point of a molecule in the DFT code, with a search for lower electronic states, 2 runs (41 atoms): 73 to 211 s each on 16 vCPUs (AMD EPYC).", "ωB97M-V single point of a molecule in the DFT code, with a search for lower electronic states, 2 runs (41 atoms): 236 to 679 s each on 16 vCPUs (AMD EPYC, Intel Xeon).", "rev-vdW-DF2 single points on 7 structures in the DFT code, with a search for lower electronic states (193 atoms): 501 s on 16 vCPUs (AMD EPYC).", "optB88-vdW single points on 7 structures in the DFT code, with a search for lower electronic states (193 atoms): 375 s on 16 vCPUs (AMD EPYC).", "HSE06-D3(BJ) single points on 7 structures in the DFT code, with a search for lower electronic states (193 atoms): 1,697 s on 16 vCPUs (AMD EPYC).", "ωB97M-V single points on 7 structures in the DFT code, with a search for lower electronic states (193 atoms): 9,059 s on 16 vCPUs (Intel Xeon).", "r²SCAN+rVV10 force constants by finite differences in the DFT code, 9 runs (37 to 193 atoms): 313 to 3,893 s each on 16 vCPUs (AMD EPYC, Intel Xeon).", "search for a free molecule's chelates with the learned potential PET-MAD and D3(BJ), 2 runs (41 atoms): 89 to 115 s each on 8 vCPUs (AMD EPYC, Intel Xeon).", "rev-vdW-DF2 single points on 8 structures in the DFT code, with a search for lower electronic states (182 atoms): 633 s on 16 vCPUs (AMD EPYC).", "optB88-vdW single points on 8 structures in the DFT code, with a search for lower electronic states (182 atoms): 1,366 s on 16 vCPUs (Intel Xeon).", "HSE06-D3(BJ) single points on 8 structures in the DFT code, with a search for lower electronic states (182 atoms): 2,239 s on 16 vCPUs (Intel Xeon).", "ωB97M-V single points on 8 structures in the DFT code, with a search for lower electronic states (182 atoms): 5,882 s on 16 vCPUs (AMD EPYC)."]}